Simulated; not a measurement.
{"formula": "BaSc2As2O", "space_group": "P4/mmm", "property": "orbital make-up of the electronic states", "method": {"name": "r²SCAN, with Löwdin's projections of the states", "program": "our DFT code", "known_error": "In our tests on 61 crystals, our DFT code and VASP agreed within 0.05 eV on a centre and 1 point on a share nine times in ten, but another choice of orbitals often changes a share by 10 to 60% of itself, and typically moves a centre by 0.1 eV, or by 0.3 for an early metal's d and 0.7 for a metal's p."}, "notes": ["Our DFT code projects the states on free atoms' orbitals, made orthogonal by Löwdin's method, and our own script averages over energy, so counts and shares are approximate.", "A shell's centre is the mean energy of the middle 80% of its filled states, over all its element's atoms, and its marks are the means around their 10% and 90% points. Its count includes its share of the bonds, so a formally empty shell has one too.", "What a shell has below the lowest energy that is counted, as in the 2s bands of N, O and F, is left out, so its count can be short.", "Energies are from the Fermi level, and states are counted down to −12 eV, or −17 for Ba 5p and As 4s. A shell may have gaps between its marks, so its centre is a mean and needn't be a level. Weight in a distant band can pull a mark far out, and the centre too.", "Densities of states are of both spins, and are converged to about 5%, except beside narrow peaks and in dips. Those at the Fermi level are averaged over about 0.1 eV, so beside a steep edge they take in its tail.", "The rest of the states lies in shells that aren't named, such as most elements' outer s, or in no orbital, as between the atoms. Most metals' empty p shells aren't projected on, so their neighbours' counts and shares take in part of that weight.", "The empty d shell of Ba is projected on for the shares, and not for the counts.", "The d shells of Ba and Sc are wide enough to take in part of the neighbours' states, so their weight in the filled states and at the Fermi level can be too high.", "These states are calculated without spin–orbit coupling, which would split Ba 5p."], "values": {"filled_shells": {"Ba 5p": {"electrons_per_atom": 6.0, "centre_eV": -13.89, "lower_mark_eV": -14.1, "upper_mark_eV": -13.5}, "Sc 3d": {"electrons_per_atom": 1.6, "centre_eV": -3.27, "lower_mark_eV": -7.7, "upper_mark_eV": -1.0}, "As 4s": {"electrons_per_atom": 1.7, "centre_eV": -10.36, "lower_mark_eV": -10.8, "upper_mark_eV": -8.6}, "As 4p": {"electrons_per_atom": 4.3, "centre_eV": -2.24, "lower_mark_eV": -3.5, "upper_mark_eV": -1.0}, "O 2p": {"electrons_per_atom": 5.0, "centre_eV": -5.36, "lower_mark_eV": -6.3, "upper_mark_eV": -4.3}}, "states_at_the_fermi_level_per_eV_per_atom": 0.15, "mean_states_per_eV_per_atom_in_ranges_from_the_fermi_level": {"−1.5 to 0 eV": 0.27, "−0.3 to 0 eV": 0.16, "0 to 0.3 eV": 0.12, "0 to 1.5 eV": 0.35}, "shares_at_the_fermi_level_percent": {"Sc 3d": 49, "As 4p": 40, "Ba 5d": 7, "O 2p": 2, "the rest": 2}, "states_at_the_fermi_level_per_eV_per_atom_of_its_element": {"Ba 5d": 0.061, "Sc 3d": 0.21, "As 4s": 0.002, "As 4p": 0.17, "O 2p": 0.019}}, "structure": {"cell": {"a": 4.264, "c": 7.277}, "sites": [["Ba", "1a", 0, 0, 0], ["Sc", "2e", 0, 0.5, 0.5], ["As", "2h", 0.5, 0.5, 0.2495], ["O", "1b", 0, 0, 0.5]], "relaxed_in": "r²SCAN", "starting_structure": "a calculated one, made by putting other elements into a structure from the Materials Project or the Crystallography Open Database and relaxing it with the learned potential PET-OMat"}, "ground_state": {"method": "r²SCAN", "program": "our DFT code", "energy_above_hull_meV_per_atom": 38, "magnetic_order": "none"}, "notes_on_the_results": {"notes": ["Within 1.5 eV of the Fermi level the density of states, per eV and atom and averaged over about 0.1 eV, is highest (0.73) at +1.10 eV. Within 1.5 eV of the Fermi level it is lowest (0.11) at +0.20 eV."]}, "run_times": {"this_property": ["Our DFT code, r²SCAN single point with density of states, 2 runs (6 atoms, 320 k-points, 2,304-point k-mesh for the density of states): 32 to 33 s each on 4 vCPUs (AMD EPYC).", "Of these, the runs added for the analysis of the shells (methods run: r²SCAN) used 2.1 vCPU-minutes.", "Of these, the runs added for the analysis of the Fermi level (methods run: r²SCAN) used 2.2 vCPU-minutes.", "A calculation may also rest on runs that weren't added for it."]}}